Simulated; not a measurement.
{"formula": "CaNi5As3", "space_group": "Cmcm", "property": "orbital make-up of the electronic states", "method": {"name": "r²SCAN, with Löwdin's projections of the states", "program": "our DFT code", "known_error": "In our tests on 61 crystals, our DFT code and VASP agreed within 0.05 eV on a centre and 1 point on a share nine times in ten, but another choice of orbitals often changes a share by 10 to 60% of itself, and typically moves a centre by 0.1 eV, or by 0.3 for an early metal's d and 0.7 for a metal's p."}, "notes": ["Our DFT code projects the states on free atoms' orbitals, made orthogonal by Löwdin's method, and our own script averages over energy, so counts and shares are approximate.", "A shell's centre is the mean energy of the middle 80% of its filled states, over all its element's atoms, and its marks are the means around their 10% and 90% points. Its count includes its share of the bonds, so a formally empty shell has one too.", "Energies are from the Fermi level, and states are counted down to −12 eV, or −17 for As 4s and As 4p. A shell may have gaps between its marks, so its centre is a mean and needn't be a level. Weight in a distant band can pull a mark far out, and the centre too.", "Densities of states are of both spins, and are converged to about 5%, except beside narrow peaks and in dips. Those at the Fermi level are averaged over about 0.1 eV, so beside a steep edge they take in its tail.", "The rest of the states lies in shells that aren't named, such as most elements' outer s, or in no orbital, as between the atoms. Most metals' empty p shells aren't projected on, so their neighbours' counts and shares take in part of that weight.", "The empty d shell of Ca is projected on for the shares, and not for the counts.", "The d shell of Ca is wide enough to take in part of the neighbours' states, so its weight at the Fermi level can be too high."], "structure": {"cell": {"a": 3.676, "b": 12.1, "c": 11.729}, "sites": [["Ca", "4c", 0, 0.1618, 0.25], ["Ni", "4a", 0, 0, 0], ["Ni", "8f", 0, 0.194, 0.568], ["Ni", "8f", 0, 0.4524, 0.1443], ["As", "4c", 0, 0.8845, 0.25], ["As", "8f", 0, 0.3787, 0.5443]], "relaxed_in": "r²SCAN", "starting_structure": "a calculated one from the Alexandria database"}, "values": {"filled_shells": {"Ni 3d": {"electrons_per_atom": 8.9, "centre_eV": -2.19, "lower_mark_eV": -4.2, "upper_mark_eV": -0.9}, "As 4s": {"electrons_per_atom": 1.7, "centre_eV": -12.45, "lower_mark_eV": -13.6, "upper_mark_eV": -8.1}, "As 4p": {"electrons_per_atom": 4.0, "centre_eV": -4.8, "lower_mark_eV": -6.9, "upper_mark_eV": -1.6}}, "states_at_the_fermi_level_per_eV_per_atom": 0.48, "mean_states_per_eV_per_atom_in_ranges_from_the_fermi_level": {"−1.5 to 0 eV": 0.99, "−0.3 to 0 eV": 0.5, "0 to 0.3 eV": 0.54, "0 to 1.5 eV": 0.43}, "shares_at_the_fermi_level_percent": {"Ni 3d": 64, "As 4p": 23, "Ca 3d": 6, "As 4s": 2, "the rest": 6}, "states_at_the_fermi_level_per_eV_per_atom_of_its_element": {"Ca 3d": 0.24, "Ni 3d": 0.56, "As 4s": 0.027, "As 4p": 0.33}}, "ground_state": {"method": "r²SCAN", "program": "our DFT code", "energy_above_hull_meV_per_atom": 0, "magnetic_order": "none"}, "notes_on_the_results": {"notes": ["Within 1.5 eV of the Fermi level the density of states, per eV and atom and averaged over about 0.1 eV, is highest (2.64) at the lower end of that range. Within 1.5 eV of the Fermi level it is lowest (0.27) at the upper end of that range."]}, "run_times": {"this_property": ["Our DFT code, r²SCAN single point with density of states, 2 runs (18 atoms, 300 k-points, 2,166-point k-mesh for the density of states): 3.1 to 3.3 min each on 16 vCPUs (Intel Xeon).", "Of these, the runs added for the analysis of the shells (methods run: r²SCAN) used 52 vCPU-minutes.", "Of these, the runs added for the analysis of the Fermi level (methods run: r²SCAN) used 50 vCPU-minutes.", "A calculation may also rest on runs that weren't added for it."]}}